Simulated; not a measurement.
{"material": "amorphous In₅₉Hf₂₄Si₁₇ oxide", "nominal_atomic_percent": {"Hf": 8.87, "In": 21.81, "O": 63.03, "Si": 6.28}, "how_its_cells_were_made": "The learned potential PET-MAD-S 1.6 cooled 6 melts of about 101 atoms (starting temperature 4000 to 4400 K) at 88 to 98 K/ps, with its pressure corrected to DFT's, to 45% of their starting temperature, and then to 300 K in a few ps. VASP, in r²SCAN+rVV10 without spin, then relaxed each glass's atoms and volume at 0 K. Springs kept the hot anions from pairing. So fast a quench leaves more disorder than a real glass has, and the composition may really crystallise or unmix.", "cells": 5, "density": {"method": "The volume that VASP's r²SCAN+rVV10 gave after the learned potential's quench.", "known_error": "It was 4% from the measured density (root mean square) in 45 oxide glasses and dense films.", "g_per_cm3": 6.68}, "thermal_conductivity": {"method": "Calculated by the harmonic theory of Allen and Feldman, in r²SCAN+rVV10 without spin, by our plane-wave PAW DFT code. That relaxed each cell's atoms again at its volume, to 0.003 eV/Å, and found its force constants by perturbation theory, at 500 eV and Γ. They were interpolated to 4×4×4 wavevectors, with the long-ranged forces of the Born charges. A mode's diffusivity sums its couplings to the others by the heat flux, and we gave that sum's delta function a Gaussian's standard deviation of 1 to 1.1 meV, which is four spacings of the lower half of the modes. The modes have Bose–Einstein statistics, and the structure is frozen at every temperature. Anharmonicity, the long free paths of sound waves, any electrons' heat and a film's interfaces are left out.", "known_error": "It usually reads low, and it failed its check on films. For about 55 bulk oxide glasses at room temperature, it gave a median 0.8 of the measured value, and 0.65 to 1.1 for eight in ten. About a quarter of those were measured as diffusivities, which we multiplied by our own heat capacities. For 19 oxide and nitride films the median was 0.8 too, but that range was 0.5 to 1.6, and it predicted the changes between one laboratory's films no better than assuming none. In–Zn and In–Ga–Zn oxides read 0.45 to 0.75, and no oxide of Hf or Zr could be checked. Other temperatures are nearly unchecked, and the cold values can be much lower still, as Si₃N₄'s was at 100 K.", "numerical_tests": "In tests on three to fourteen oxide cells each, other k-points, a higher cutoff or HSE06 moved the value at 300 K by under 2%. Twice the atoms moved Al₂O₃'s by 2%, and SiO₂'s by −1 ± 8%. VASP's force constants, with our own sum, agreed within 3% in two cells.", "cautions": ["Some of these results are doubtful; see the notes after them."], "at_300_k_w_per_m_k": 0.687, "its_standard_error_over_the_cells": 0.007, "by_cell_at_300_k_w_per_m_k": {"1": 0.703, "2": 0.692, "3": 0.701, "4": 0.668, "5": 0.671}, "thermal_diffusivity_at_300_k_mm2_per_s": 0.291, "by_temperature_w_per_m_k": {"100 K": 0.391, "150 K": 0.508, "200 K": 0.59, "250 K": 0.647, "300 K": 0.687, "400 K": 0.737, "500 K": 0.765, "600 K": 0.781}, "notes_on_the_results": {"cautions": ["In cell 2, the Bragg reflections are near or over our limit for a glass, so there may be some crystalline order.", "In cell 5, some interpolated modes away from Γ are imaginary, and are left out."]}}, "minimum_thermal_conductivity": {"method": "Cahill and Pohl's formula, for comparison, with the speeds of sound from Voigt's averages of VASP's r²SCAN+rVV10 elastic constants. For those a learned potential proposed how the ions follow a strain.", "known_error": "For about 75 oxides and nitrides, the value at 300 K was a median 1.0 times the measured one, and 0.7 to 1.6 for eight in ten. Such cells' Young's moduli average about a fifth under the measured ones, so the speeds are probably a tenth low.", "longitudinal_and_transverse_speeds_km_per_s": [4.71, 2.37], "at_300_k_w_per_m_k": 0.86, "at_high_temperature_w_per_m_k": 0.95}, "thermodynamics": {"method": "Our harmonic sums over the same r²SCAN+rVV10 modes of our DFT code, at constant volume.", "known_error": "They weren't checked against measurements. They leave out anharmonicity, expansion, the glass transition and the configurational entropy.", "heat_capacity_j_per_g_k": {"100 K": 0.157, "150 K": 0.228, "200 K": 0.282, "250 K": 0.323, "300 K": 0.354, "400 K": 0.394, "500 K": 0.418, "600 K": 0.433}, "vibrational_entropy_at_300_k_j_per_k_and_mole_of_atoms": 20.8, "zero_point_energy_mev_per_atom": 69.8}, "vibrations": {"method": "Our sums over the same harmonic r²SCAN+rVV10 modes and Allen–Feldman diffusivities of our DFT code, with the cells pooled. A participation ratio is 1 where all atoms share a mode's energy equally.", "known_error": "They weren't checked against measurements. In four cells of various glasses, VASP's wavenumbers agreed within about 5 cm⁻¹ (root mean square). So small a cell describes the lowest band poorly, and overstates a localised mode's participation ratio.", "columns": ["per cent of the modes", "their mean diffusivity in mm²/s", "per cent of the conductivity at 300 K", "their mean participation ratio at Γ", "per cent of the infrared intensity at Γ, by the Born charges of every cell"], "by_wavenumber_per_cm": {"0 to 100": [11.4, 0.511, 26.6, 0.25, 1.2], "100 to 200": [19.8, 0.351, 30.6, 0.32, 5.7], "200 to 300": [15.1, 0.238, 14.8, 0.37, 13.6], "300 to 400": [12.0, 0.204, 9.0, 0.27, 14.9], "400 to 500": [12.1, 0.211, 8.0, 0.26, 20.5], "500 to 600": [11.9, 0.231, 7.3, 0.26, 14.7], "600 to 700": [7.2, 0.173, 2.8, 0.15, 6.2], "700 to 800": [2.7, 0.06, 0.3, 0.07, 3.4], "800 to 900": [3.0, 0.048, 0.2, 0.05, 6.0], "900 to 1000": [3.3, 0.096, 0.3, 0.07, 9.0], "1000 to 1100": [1.6, 0.069, 0.1, 0.04, 4.9]}}, "dielectric_response": {"method": "Perturbation theory in r²SCAN+rVV10 by our DFT code, on a shifted 2×2×2 mesh, with the ions' part from the harmonic modes at Γ. One soft mode can dominate that part in a cell, so these are medians over every cell.", "known_error": "These weren't themselves checked against measurements. In 356 oxide cells both constants were a median 2% above those of a method in VASP, whose static constant erred by about 25% against measured oxides. That one was 1.6 to 1.8 times too high for five of nine films with much La or Zr, and only 0.4 to 0.6 of the four highest measured constants, those of Nb₂O₅, SrTa₂O₆, LaLuO₃ and a bismuth borate.", "electronic_dielectric_constant": 3.9, "static_dielectric_constant": 14.9, "mean_born_charges_e": {"Hf": 4.83, "In": 3.28, "O": -2.15, "Si": 3.34}}, "notes_on_the_results": {"remarks": ["One melt gave no relaxation. The relaxation stalled."]}, "run_times": ["r²SCAN+rVV10 relaxation, perturbation theory with a field and Allen–Feldman sums in our DFT code, 5 runs (100 to 103 atoms): 624 to 737 s each on 16 vCPUs (AMD EPYC)."]}